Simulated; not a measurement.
{"formula": "Cs2PoBr6", "space_group": "Fm-3m", "property": "refractive index and optical absorption", "method": {"name": "r²SCAN+rVV10 by independent particles, moved to HSE06's gap, without excitons, local fields, phonons or spin–orbit coupling", "program": "dft", "known_error": "In our tests on 54 crystals with direct gaps over 1.2 eV, it missed the refractive index measured below the gap by 3% on average, while Abbe numbers were about a quarter too high, and absorption near the edge was often only half the measured."}, "notes": ["The onsets share the error of HSE06's gap. We have no test against measurement on compounds of Po or At, and in our tests on 56 of Tl, Pb or Bi, HSE06 without spin–orbit coupling missed the measured gap by 0.5 eV on average, and was usually too wide.", "The remaining notes are on the crystal's structure and ground state.", "Nearly all the compounds of Po from which the hull is built are copies of like elements' compounds, so a missing competing phase is likelier than usual.", "Without spin–orbit coupling, the gap in r²SCAN+rVV10 of a compound of Pb, Bi or Po can be far wider than the real one, as it is in PbTe and Bi₂Te₃.", "With spin–orbit coupling a gap in r²SCAN+rVV10 is usually too narrow, so it needn't be nearer the real one than the gap without."], "caution": "Some of these results are doubtful; see the notes after them.", "values": {"refractive_index_at_long_wavelengths": 2.11, "electronic_permittivity": 4.45, "refractive_index_at_589_nm": 2.24, "abbe_number": 10, "onset_of_direct_absorption_at_1_per_μm_eV": 3.44, "onset_above_band_gap_eV": 0.28, "onset_of_direct_absorption_at_10_per_μm_eV": 3.58, "direct_absorption_at_589_nm_per_μm": 0, "efficiency_of_an_ideal_solar_cell_0.5_μm_thick_by_direct_absorption_percent": 1.4}, "structure": {"cell": {"a": 10.953}, "sites": [["Cs", "8c", 0.25, 0.25, 0.25], ["Po", "4a", 0, 0, 0], ["Br", "24e", 0.2526, 0, 0]], "relaxed_in": "r²SCAN+rVV10", "starting_structure": "a calculated one from the Materials Cloud three-dimensional crystals database, as copied in the data set Massive Atomic Diversity"}, "ground_state": {"method": "r²SCAN+rVV10", "program": "dft", "energy_above_hull_meV_per_atom": 0, "magnetic_order": "none"}, "notes_on_the_results": {"notes": ["Every transition is moved up by 0.43 eV, which makes the least direct gap 3.44 eV, as in HSE06. The band gap in HSE06 is 3.16 eV, and without phonons nothing is absorbed between the two.", "The transition across r²SCAN+rVV10's least direct gap, at L, is allowed: its Kane energy 2|p|²/m is 1.79 eV, as a mean over polarisations.", "Up to 10 eV, the mean ε₂, smoothed, has peaks of 7.0 at 4.7 eV and 5.0 at 8.3 eV.", "Sunlight (AM1.5G) offers 1.2 mA/cm² above the band gap of 3.16 eV, of which a film 500 nm thick on a mirror, with no reflection at its front, absorbs 0.5 by direct transitions. With only the radiative loss of a perfect absorber with that gap, a film's efficiency would be 1.4%.", "Spin–orbit coupling, which is left out, narrows the least direct gap by 0.76 eV, and may move the onsets by as much. The Abbe number would be lower, with the edge so near to blue light. A solar cell's efficiency could be far from this one."]}, "run_times": {"this_property": ["HSE06 single point with band energies (9 atoms, 3×3×3 k-mesh, bands at 3 k-points): 40 s on 16 vCPUs (AMD EPYC).", "r²SCAN+rVV10 single point with independent-particle optics, 2 runs (9 atoms, 4×4×4 k-mesh): 15 s (1 k-point for the optics, 23 empty bands) and 78 s (56 empty bands) on 4 vCPUs (AMD EPYC).", "Together these used 17 vCPU-minutes."]}}